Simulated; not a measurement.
{"formula": "KClF", "space_group": "I4/mmm", "property": "effective masses", "method": {"name": "r²SCAN without spin–orbit coupling or phonons, as the bare bands' conductivity masses, averaged over each edge's carriers at 300 K", "program": "The DFT code and BoltzTraP2 26.3.1", "known_error": "We have no test on bands as narrow as its holes', whose masses depend strongly on the functional, and whose real carriers often hop as small polarons, while in our tests the electrons' masses of 12 semiconductors were 8% off HSE06's."}, "notes": ["A carrier's mass is the harmonic mean over directions.", "The distance to the next band is the least at one k-point, among the states within 0.1 eV of the edge.", "Values are capped at 50 mₑ. A heavier mass is only rough, and the interpolation's noise can make it far too light.", "Coordinates of k are in the reciprocal axes of the conventional cell.", "The remaining notes are on the crystal's structure and ground state.", "The gap of a halide in r²SCAN is typically 25 to 35% too narrow, by our tests."], "values": {"electron_mass_mₑ": 2.1, "electron_masses_by_direction_mₑ": {"in the ab plane": 4.5, "along c": 1.0}, "electron_density_of_states_mass_mₑ": 2.4, "effective_density_of_conduction_states_at_300_K_per_cm3": 9.3e+19, "conduction_bottom_at": "zone-boundary point k = (0, 0, 1)", "distance_to_the_next_conduction_band_eV": 2.95, "hole_mass_mₑ": 3.0, "hole_masses_by_direction_mₑ": {"in the ab plane": 2.0, "along c": "over 50"}, "hole_density_of_states_mass_mₑ": 10, "effective_density_of_valence_states_at_300_K_per_cm3": 8.1e+20, "valence_top_at": "zone-boundary point k = (0.5, 0, 0.5)", "distance_to_the_next_valence_band_eV": 0.0}, "structure": {"cell": {"a": 3.765, "c": 18.482}, "sites": [["K", "4e", 0, 0, 0.1718], ["Cl", "4e", 0, 0, 0.4437], ["F", "4e", 0, 0, 0.3131]], "relaxed_in": "r²SCAN", "starting_structure": "a calculated one, made by putting other elements into a structure from the Materials Project or the Crystallography Open Database and relaxing it with the learned potential PET-OMat"}, "ground_state": {"method": "r²SCAN", "program": "dft", "energy_above_hull_meV_per_atom": 0, "magnetic_order": "none"}, "notes_on_the_results": {"notes": ["Holes, whose edge lies at the zone-boundary point k = (0.5, 0, 0.5): 2.03 mₑ in the ab plane and 170 along c, with a harmonic mean of 3.03. Their density-of-states mass, with all bands and valleys, is 10.1 mₑ. At the edge's own wavevector, the next band lies 0.79 eV lower. Among the states within 0.1 eV of the edge, that vertical distance falls to zero."]}, "run_times": {"this_property": ["r²SCAN single point with band energies, 4 runs (6 atoms, 72 k-points): from 4 s (bands at 1 k-point) to 9 s (bands at 235 k-points) on 4 vCPUs (Intel Xeon), summing to 27 s.", "r²SCAN single point with band energies, 2 runs (6 atoms, 72 k-points, bands at 320 k-points): 8 to 9 s each on 16 vCPUs (Intel Xeon).", "BoltzTraP2, band interpolation and Boltzmann transport (6 atoms, 3 bands, 504 irreducible k-points): 6 s on 4 vCPUs (AMD EPYC).", "Together these used 6.7 vCPU-minutes."]}}